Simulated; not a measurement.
{"formula": "Lu3AlO6", "space_group": "Cmc2_1", "property": "phonon spectrum", "method": {"name": "harmonic phonons by finite displacements in r²SCAN", "program": "The DFT code for the forces and phonopy 4.13 for the interpolation, with our own scripts for the force constants and sums", "known_error": "In our tests of r²SCAN on insulators without moments, the highest optical frequency at Γ, without any longitudinal shift, was typically 1.3% from the measured one (91 crystals) and the entropy at 298 K 1.2% (62), with nine in ten within about 6 and 4%, but one soft polar mode was 30% too low."}, "notes": ["The force constants are from frozen waves at 6 distinct wavevectors, on a superlattice that is at least 10 Å across.", "The LO–TO splitting is from Born charges and ε∞ found by perturbation theory with r²SCAN.", "The optical frequencies at Γ are without the shift of the longitudinal modes.", "The sums over the modes are given whether or not the crystal survives to each temperature, and leave out anharmonicity and thermal expansion.", "An instability between the calculated wavevectors could be missed, as could a weak one to a uniform strain.", "The Debye temperature is that of a Debye spectrum with the same mean frequency, and can lie far from the usual one, which rests on the sound waves.", "The dispersion's lines are in the reciprocal axes of the conventional cell, and run from Γ up to the wave that doubles the primitive cell. A point with * is interpolated, which is least sure for the lowest branches, and can make a real mode imaginary. At ζ = 0 the longitudinal modes have their shift for that direction.", "Wavevectors q are in the reciprocal axes of the conventional cell. After ≡ comes the shortest equivalent one.", "The remaining notes are on the crystal's structure and ground state.", "The gap in r²SCAN is typically 20 to 30% too narrow, by our tests."], "structure": {"cell": {"a": 8.642, "b": 10.806, "c": 5.269}, "sites": [["Lu", "4a", 0, 0.1023, 0], ["Lu", "8b", 0.192, 0.3947, 0.0486], ["Al", "4a", 0, 0.3049, 0.5818], ["O", "4a", 0, 0.2852, 0.2499], ["O", "4a", 0, 0.4572, 0.7091], ["O", "8b", 0.1553, 0.2367, 0.7508], ["O", "8b", 0.1609, 0.0178, 0.2749]], "relaxed_in": "r²SCAN", "starting_structure": "a calculated one from the Materials Project"}, "values": {"has_imaginary_modes": false, "highest_frequency_cm-1": 808, "optical_frequencies_at_gamma_cm-1": [76, 98, 108, 109, 112, 114, 126, 131, 131, 142, 143, 173, 175, 178, 183, 210, 217, 238, 242, 255, 262, 269, 287, 295, 320, 334, 338, 361, 368, 377, 378, 378, 387, 395, 406, 408, 411, 429, 444, 452, 468, 470, 494, 515, 551, 558, 595, 621, 650, 677, 683, 690, 697, 714, 725, 747, 769], "highest_longitudinal_frequency_at_gamma_cm-1": 808, "frequencies_at_zone_boundary_cm-1": {"q = (1/2, 1/2, 0)": [62, 69, 69, 73, 97, 105, 114, 121, 121, 128, 131, 134, 140, 142, 145, 167, 179, 186, 207, 224, 235, 259, 263, 275, 276, 287, 296, 323, 340, 352, 362, 364, 376, 377, 379, 385, 389, 398, 423, 433, 442, 456, 457, 482, 493, 508, 542, 544, 548, 602, 625, 646, 678, 681, 695, 713, 734, 741, 761, 766], "q = (1, 0, 0) ≡ (0, 1, 0)": [62, 71, 75, 89, 100, 104, 105, 110, 117, 122, 132, 136, 145, 150, 159, 174, 178, 184, 193, 193, 235, 241, 248, 249, 260, 285, 308, 317, 340, 343, 352, 358, 372, 392, 397, 405, 408, 411, 432, 433, 434, 444, 473, 474, 496, 498, 535, 541, 550, 606, 625, 644, 680, 681, 689, 718, 736, 740, 754, 777], "q = (0, 0, 1/2)": [66, 66, 79, 79, 90, 90, 108, 108, 120, 120, 127, 127, 145, 145, 178, 178, 195, 195, 224, 224, 255, 255, 261, 261, 286, 286, 313, 313, 319, 319, 350, 350, 369, 369, 412, 412, 422, 422, 439, 439, 465, 465, 482, 482, 488, 488, 539, 539, 560, 560, 608, 608, 698, 698, 704, 704, 709, 709, 789, 789], "q = (1/2, 1/2, 1/2)": [79, 79, 92, 92, 98, 98, 110, 110, 117, 117, 130, 130, 146, 146, 177, 177, 186, 186, 231, 231, 258, 258, 270, 270, 281, 281, 310, 310, 337, 337, 353, 353, 378, 378, 412, 412, 421, 421, 431, 431, 461, 461, 471, 471, 496, 496, 538, 538, 562, 562, 603, 603, 696, 696, 704, 704, 716, 716, 783, 783], "q = (1, 0, 1/2)": [80, 80, 90, 90, 97, 97, 112, 112, 114, 114, 138, 138, 163, 163, 166, 166, 182, 182, 217, 217, 254, 254, 254, 254, 277, 277, 308, 308, 334, 334, 358, 358, 396, 396, 425, 425, 429, 429, 435, 435, 453, 453, 472, 472, 483, 483, 534, 534, 565, 565, 597, 597, 700, 700, 706, 706, 719, 719, 779, 779]}, "dispersion_cm-1": {"(ζ, 0, 0)": {"ζ = 0": [0, 0, 0, 76, 98, 109, 109, 112, 115, 126, 131, 131, 142, 143, 173, 175, 178, 192, 210, 217, 242, 254, 262, 269, 284, 287, 295, 320, 334, 347, 361, 377, 378, 378, 378, 387, 395, 408, 411, 429, 443, 444, 468, 470, 494, 515, 537, 551, 558, 595, 621, 650, 677, 683, 697, 714, 725, 747, 757, 769], "ζ = 1/2*": [47, 49, 86, 95, 96, 96, 104, 112, 123, 126, 133, 138, 138, 145, 160, 166, 175, 180, 209, 221, 245, 253, 261, 267, 272, 277, 302, 327, 344, 355, 361, 365, 369, 371, 385, 391, 396, 410, 411, 430, 445, 453, 457, 483, 486, 516, 538, 546, 548, 601, 625, 646, 678, 682, 694, 721, 726, 742, 762, 764], "ζ = 1": [62, 71, 75, 89, 100, 104, 105, 110, 117, 122, 132, 136, 145, 150, 159, 174, 178, 184, 193, 193, 235, 241, 248, 249, 260, 285, 308, 317, 340, 343, 352, 358, 372, 392, 397, 405, 408, 411, 432, 433, 434, 444, 473, 474, 496, 498, 535, 541, 550, 606, 625, 644, 680, 681, 689, 718, 736, 740, 754, 777]}, "(0, ζ, 0)": {"ζ = 0": [0, 0, 0, 76, 98, 108, 109, 114, 115, 126, 131, 131, 142, 143, 173, 176, 179, 183, 210, 217, 238, 255, 262, 269, 287, 294, 299, 320, 334, 338, 368, 372, 377, 378, 385, 387, 395, 406, 411, 429, 444, 452, 468, 469, 494, 506, 531, 551, 559, 595, 621, 650, 677, 686, 690, 714, 725, 747, 763, 770], "ζ = 1/2*": [39, 43, 76, 83, 96, 102, 106, 113, 113, 124, 133, 133, 142, 142, 167, 176, 182, 183, 201, 202, 241, 250, 252, 265, 270, 296, 312, 316, 330, 339, 355, 356, 376, 388, 394, 395, 397, 411, 425, 429, 439, 441, 471, 486, 489, 500, 533, 545, 554, 602, 622, 647, 678, 684, 690, 714, 731, 745, 759, 774], "ζ = 1": [62, 71, 75, 89, 100, 104, 105, 110, 117, 122, 132, 136, 145, 150, 159, 174, 178, 184, 193, 193, 235, 241, 248, 249, 260, 285, 308, 317, 340, 343, 352, 358, 372, 392, 397, 405, 408, 411, 432, 433, 434, 444, 473, 474, 496, 498, 535, 541, 550, 606, 625, 644, 680, 681, 689, 718, 736, 740, 754, 777]}, "(0, 0, ζ)": {"ζ = 0": [0, 0, 0, 76, 98, 108, 110, 112, 115, 127, 131, 131, 142, 143, 175, 178, 183, 198, 212, 217, 238, 242, 255, 262, 269, 295, 299, 320, 338, 360, 361, 368, 377, 378, 384, 387, 395, 406, 408, 429, 440, 452, 465, 468, 470, 515, 551, 553, 558, 602, 621, 650, 683, 689, 690, 697, 714, 725, 769, 808], "ζ = 1/4*": [39, 43, 76, 92, 93, 100, 102, 107, 117, 119, 126, 127, 136, 151, 159, 185, 197, 202, 218, 233, 234, 246, 259, 265, 266, 295, 310, 313, 335, 347, 348, 365, 367, 376, 388, 401, 407, 417, 431, 433, 446, 466, 470, 474, 478, 498, 543, 547, 549, 600, 605, 633, 691, 694, 695, 704, 710, 718, 774, 803], "ζ = 1/2": [66, 66, 79, 79, 90, 90, 108, 108, 120, 120, 127, 127, 145, 145, 178, 178, 195, 195, 224, 224, 255, 255, 261, 261, 286, 286, 313, 313, 319, 319, 350, 350, 369, 369, 412, 412, 422, 422, 439, 439, 465, 465, 482, 482, 488, 488, 539, 539, 560, 560, 608, 608, 698, 698, 704, 704, 709, 709, 789, 789]}}, "density_of_states": {"bin_width_cm-1": 50, "percent_of_modes": [1, 8, 14, 7, 5, 8, 6, 9, 9, 8, 5, 3, 3, 4, 6, 3, 0]}, "mean_frequency_cm-1": 360, "mean_frequency_by_element_cm-1": {"Lu": 139, "Al": 482, "O": 450}, "debye_temperature_of_the_mean_frequency_K": 690, "widest_gap_cm-1": 27, "branch_groups": [{"branches": 46, "range_cm-1": [0, 516], "kinetic_energy_percent": {"O": 54, "Lu": 39}}, {"branches": 6, "range_cm-1": [524, 650], "kinetic_energy_percent": {"O": 95}}, {"branches": 6, "range_cm-1": [677, 747], "kinetic_energy_percent": {"O": 75, "Al": 25}}, {"branches": 2, "range_cm-1": [754, 808], "kinetic_energy_percent": {"O": 59, "Al": 41}}], "zero_point_energy_meV_per_atom": 66.9, "vibrational_free_energy_meV_per_atom": {"50 K": 67, "100 K": 65, "200 K": 55, "298 K": 39, "600 K": -49, "1000 K": -221}, "vibrational_entropy_J_per_K_mol_atoms": {"50 K": 1.5, "100 K": 5.2, "200 K": 13.1, "298 K": 19.9, "600 K": 34.8, "1000 K": 47.0}, "isochoric_heat_capacity_J_per_K_mol_atoms": {"50 K": 3.3, "100 K": 8.0, "200 K": 15.0, "298 K": 19.0, "600 K": 23.1, "1000 K": 24.2}, "isochoric_specific_heat_at_298_K_J_per_g_K": 0.293, "mean_on_site_force_constant_N_per_m": {"Lu": 253, "Al": 447, "O": 215}, "rms_displacement_along_one_axis_at_298_K_Å": {"Lu": 0.062, "Al": 0.063, "O": 0.073}, "rms_displacement_along_one_axis_at_0_K_Å": {"Lu": 0.029, "Al": 0.042, "O": 0.053}, "rms_displacement_by_axis_at_298_K_Å": {"Lu": {"a": 0.061, "b": 0.064, "c": 0.061}, "Al": {"a": 0.068, "b": 0.062, "c": 0.056}, "O": {"a": 0.076, "b": 0.073, "c": 0.071}}}, "ground_state": {"method": "r²SCAN", "program": "dft", "energy_above_hull_meV_per_atom": 30, "magnetic_order": "none"}, "notes_on_the_results": {"notes": ["The zone's boundary is listed only where a wave doubles the cell. The softest mode there has 90% of its kinetic energy on Lu, and moves the atoms mostly along c. Lu moves furthest."]}, "run_times": {"this_property": ["r²SCAN single point (20 atoms, 64 k-points): 32 s on 4 vCPUs (AMD EPYC).", "r²SCAN single point, 145 runs: from 13 s (20 atoms, 64 k-points) to 61 s (40 atoms, 32 k-points) on 16 vCPUs, summing to 71 min.", "r²SCAN DFPT permittivity and Born charges with their ground state (20 atoms, 48 k-points, further k-points of its own for the field's response): 24 s on 16 vCPUs (AMD EPYC).", "phonopy, phonon spectrum and thermal properties from given force constants (20 atoms): 4 s on 4 vCPUs (AMD EPYC).", "phonopy, phonon density of states from given force constants (20 atoms): 2 s on 4 vCPUs (AMD EPYC).", "phonopy, phonon dispersion from given force constants (20 atoms): 1 s on 4 vCPUs (AMD EPYC).", "Together these used 19 vCPU-hours."]}}